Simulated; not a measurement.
{"formula": "LiBiCuO3", "space_group": "P-1", "property": "relaxed structure and formation energy", "method": {"name": "r²SCAN", "program": "dft", "known_error": "On oxides and halides in our tests, it missed measured formation enthalpies by 0.07 eV per atom and volumes by 1% on average. Its competing phases and elements may have used any of our builds. Put on one zero, their energies agreed within 0.13 meV per atom in nine of ten, but about one magnetic run in fifty ended in another state."}, "notes": ["The values with spin–orbit coupling rest on a further run, with no atom moved and the spins started along c. All the others leave it out. In our tests on four compounds of Pb, formation energies lay 0.12 eV per atom below measured enthalpies on average without the coupling, and 0.03 below with it.", "The hull is built from a list of measured and predicted phases of these elements, in the same method. Most of those were relaxed by a learned potential and then loosely by DFT, which in a few left the potential's cell as it was.", "In our tests the cohesive energies of 22 transition metals missed by 0.4 eV per atom on average, and a compound carries its elements' errors in proportion.", "Without spin–orbit coupling, which lowers free atoms of Tl, Pb, Bi and Po, the cohesive energy is too high.", "A label such as O1 counts that element's sites, in the structure's order.", "The formation energy is relative to bcc Li, rhombohedral Bi, fcc Cu and O₂ molecules.", "Our list of phases has no other structure of this formula, so none was compared.", "r²SCAN binds monovalent Cu in oxides too weakly against divalent Cu and the metal, by about 0.1 eV for each Cu atom in our test against measurement. So it makes Cu₂O unstable against CuO and Cu, though the real one is stable.", "Its gap is called direct or indirect in the zone of the magnetic cell, which is twice as large as the crystal's primitive cell and folds its bands.", "r²SCAN can choose the wrong magnetic order, or give one to a crystal that really has none."], "caution": "Some of these results are doubtful; see the notes after them.", "structure": {"cell": {"a": 3.841, "b": 6.387, "c": 6.802, "alpha": 104.62, "beta": 90.47, "gamma": 97.6}, "sites": [["Li", "2i", 0.1907, 0.3553, 0.1217], ["Bi", "2i", 0.3753, 0.919, 0.2141], ["Cu", "2i", 0.2377, 0.4299, 0.6149], ["O", "2i", 0.2131, 0.281, 0.8282], ["O", "2i", 0.2606, 0.5604, 0.387], ["O", "2i", 0.2894, 0.8142, 0.8962]], "relaxed_in": "r²SCAN", "before_relaxation": {"source": "a calculated one from the Alexandria database", "space_group": "P2_1/m", "cell": {"a": 6.499, "b": 3.768, "c": 6.994, "beta": 100.88}, "sites": [["Li", "2e", 0.137, 0.25, 0.371], ["Bi", "2e", 0.5903, 0.25, 0.3056], ["Cu", "2e", 0.0698, 0.25, 0.8823], ["O", "2e", 0.2001, 0.25, 0.6558], ["O", "2e", 0.6584, 0.25, 0.6153], ["O", "2e", 0.9452, 0.25, 0.1162]]}}, "values": {"formation_energy_eV_per_atom": -1.272, "energy_above_hull_meV_per_atom": 54, "cohesive_energy_eV_per_atom": 3.98, "band_gap_eV": 1.41, "gap_is_direct": true, "least_direct_gap_eV": 1.41, "density_g_per_cm3": 6.8, "volume_Å3_per_atom": 13.33, "magnetic_order": "antiferromagnetic", "kind_of_order_is_decided_in_this_method": true, "net_moment_μB_per_formula_unit": 0.0, "formation_energy_with_spin_orbit_eV_per_atom": -1.207, "band_gap_with_spin_orbit_eV": 1.38, "dimensions_of_bonding": 3, "is_polar": false, "nearest_neighbours_Å": {"Cu–O": 1.92, "Li–O": 1.94, "Bi–O": 2.1}, "neighbours": {"Li": "4 O (2 at 1.94, 1 at 2.00 and 1 at 2.38 Å) [LiO₄, with angles of 83 to 152°]", "Bi": "5 O (4 at 2.10 to 2.42 and 1 at 2.82 Å)", "Cu": "5 O (3 at 1.92, 1 at 1.93 and 1 at 2.69 Å) and 1 Li at 2.68 Å [CuO₄ square]", "O1": "1 Cu at 1.92 Å, 1 Li at 1.94 Å and 2 Bi at 2.14 and 2.42 Å", "O2": "3 Cu (2 at 1.92 and 1 at 1.93 Å), 1 Li at 1.94 Å and 1 Bi at 2.82 Å", "O3": "2 Li at 2.00 and 2.38 Å, 2 Bi at 2.10 and 2.28 Å and 1 Cu at 2.69 Å"}, "shortest_distances_of_other_pairs_Å": {"Cu–Cu": 2.75, "Li–Bi": 3.14, "Li–Li": 3.24, "Bi–Cu": 3.27, "Bi–Bi": 3.43}, "lowest_mixture_of_other_formulas": [{"formula": "Bi2CuO4", "space_group": "P4/ncc", "share_of_atoms": 0.583, "formation_energy_eV_per_atom": -1.162, "structure_is_from": "the Materials Project"}, {"formula": "Li2CuO2", "space_group": "Immm", "share_of_atoms": 0.417, "formation_energy_eV_per_atom": -1.555, "structure_is_from": "the Materials Project"}], "energy_above_that_mixture_meV_per_atom": 54}, "notes_on_the_results": {"notes": ["DFT reaches this structure both by itself and after a learned potential has taken the relaxation's first steps. No distortion of lower symmetry was looked for, except any that an order of spins or orbitals brings, so the crystal may be unstable against one.", "The crystal's relaxation began in space group P2_1/m with 12 atoms in the primitive cell, and didn't keep that symmetry.", "Through its 4 O, Li shares edges with 2 Bi and 2 Cu, and corners with 2 Li (Li–O–Li 122°), 3 Bi and 2 Cu. Through its 5 O, Bi shares edges with 2 Li, 1 Bi and 2 Cu, and corners with 3 Li, 2 Bi (Bi–O–Bi 115°) and 3 Cu. Through its 5 O, Cu shares edges with 2 Li, 2 Bi and 2 Cu, and corners with 2 Li, 3 Bi and 2 Cu (Cu–O–Cu 176°).", "Without a U, the gap in r²SCAN of a compound with moments on an open d shell can be several times too narrow."]}, "run_times": {"relaxation_and_ground_state": ["The learned potential PET-MAD, first guess at the structure, which DFT may not use (12 atoms): 16 s on 4 vCPUs (AMD EPYC).", "r²SCAN single point, 15 runs (12 atoms): from 4 s (120 k-points, light settings) to 12 s (120 k-points, spin-polarised, light settings) on 4 vCPUs (AMD EPYC), summing to 1.8 min.", "r²SCAN single point, 26 runs: from 5 s (24 atoms, 64 k-points, spin-polarised, light settings) to 59 s (24 atoms, 140 k-points, spin-polarised) on 16 vCPUs, summing to 6.1 min.", "r²SCAN relaxation, 12 runs: from 6 s (24 atoms, 36 k-points, spin-polarised, 2 steps) to 41 s (12 atoms, 240 k-points, spin-polarised, 14 steps) on 16 vCPUs, summing to 4.1 min.", "r²SCAN single point with band energies, 3 runs (24 atoms, spin-polarised): from 13 s (3×3×3 k-mesh, bands at 14 k-points) to 38 s (140 k-points, bands at 61 k-points) on 16 vCPUs, summing to 76 s.", "r²SCAN+SOC single point with band energies (24 atoms, 3×3×3 k-mesh, bands at 14 k-points): 19 s on 16 vCPUs (AMD EPYC).", "Together these used 3.3 vCPU-hours."]}}